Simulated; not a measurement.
{"subject": "Diffusion of one Mo adatom on one layer of pseudomorphic Re on Ru(0001)", "series": ["Adatoms on one layer of pseudomorphic Re on Ru(0001), in which the adatom changes", "Mo adatoms on Ru(0001), with a pseudomorphic cap beneath them, in which the cap changes"], "substrate": "The cell has Re₁₆Ru₄₈ and one adatom, in 10.79 × 10.79 Å at 60°, and is 21.9 Å high. It was cut from the hcp crystal (a = 2.697 Å in r²SCAN+rVV10, and r²SCAN+rVV10's c/a of 1.577), with close-packed rows along x, and its lowest 32 atoms are held. The added element's arrangement is a chosen model, begun on the sites that continue the metal's own stacking, and wasn't compared with others, such as mixed, clustered or misfitted ones. The clean slab was relaxed in each semilocal method, also from one random shake, which found nothing lower by over 0.02 eV. No other reconstruction was tried, whatever the real face does.", "method": {"r²SCAN+rVV10": "Plane-wave PAW in the DFT code, with a cutoff of 450 eV (the middle of a smooth one), 3 × 3 k-points centred on Γ, Gaussian smearing of 0.15 eV extrapolated to zero, and a dipole correction. Sites and saddles were run without spin, unless a test of each found a lower magnetic state. Each site and saddle is converged to 0.03 eV/Å on DFT's own forces, and each saddle's DFT curvature along its path is negative or nearly zero, unless a doubt says otherwise. Forces had an SCF tolerance of 1e-6 eV an atom, which is looser than the default. Each energy had the default, and the program's search for lower electronic states.", "PBEsol": "Converged in the same way at its own lattice constant (-0.2%), with a cutoff of 420 eV. Its points began at r²SCAN+rVV10's, and it had no search of its own for other sites or paths.", "RPBE": "Converged in the same way at its own lattice constant (+1.4%), with a cutoff of 420 eV. Its points began at r²SCAN+rVV10's, and it had no search of its own for other sites or paths.", "search": "The learned potential PET-MAD-S v1.6.0 and then PET-OMat-S v1.0.0, corrected to this case's 12 r²SCAN+rVV10 points, proposed the structures. From 6 unlike places it found 2 sites and traced 2 paths between sites, and 1 exchange with one surface atom, of which DFT followed the lowest if it came within about 0.6 eV of the hops. Every energy here is DFT's, but which sites a saddle joins, and the stability of each point in other directions, rest on that corrected potential. An exchange that DFT didn't follow can still end far below the adatom's lowest site.", "left_out": "The energies have no zero-point or thermal part, and no spin–orbit coupling. The cell is neutral, and the surface has no defects but those named."}, "known_errors": ["No measurement on a strained, capped, alloyed or partly covered metal was compared. Against 87 measured barriers on flat faces, mostly of metals, r²SCAN+rVV10's median error is 26% (0.08 eV), more often too high than too low, which misses our mark of 20%. Between cases that share an adatom or a substrate and differ by over 0.1 eV, it has the right order in 169 of 186 pairs, with a mean error of 47% of the mean difference. The measurements have errors too, and those of different laboratories sometimes differ severalfold. On the 67 that all three have, the median errors are 25% in r²SCAN+rVV10, 26% in PBEsol and 19% in RPBE.", "Against 26 measured adsorption energies of metal atoms, nearly all on metals, r²SCAN+rVV10's median error is 26% (0.53 eV; always guessing the measured median gives 15%), and it binds too strongly in 21. That misses our mark of 10%.", "A harder search from other starts, begun on another potential, was made for 24 random cases of this sort. It changed none of 31 barriers by over 0.03 eV, and 2 more had a value in only one of the searches. Rearranged structures are only met by chance, and it met one over 0.1 eV below the usual search's lowest in 1 of those cases. In one its lowest site was 1.6 eV (20%) higher.", "In 15 random cases on flat metals, two more layers with a finer k-mesh and more vacuum changed barriers by a mean of 0.01 eV (2% of their mean size) and at most 0.03 eV, and adsorption energies by a mean of 0.04 eV (1% or less of their mean size) and at most 0.14 eV. In 1 case the larger cell gave no barrier. In one more the two cells' lowest sites were unlike structures, 2.8 eV apart.", "In 11 random cases on flat metals, a wider cell changed barriers by a mean of 0.01 eV (3% of their mean size) and at most 0.07 eV, and adsorption energies by a mean of 0.04 eV (1% of their mean size) and at most 0.11 eV. In one more the two cells' lowest sites were unlike structures, 1.1 eV apart."], "meanings": "An adsorption energy is from the clean slab and the free atom, and is negative where the atom binds. A barrier for hopping is the highest saddle on the lowest route that was found from the adatom's lowest site to a copy of it, less that site's energy. A structure counts as rearranged, and not as a site, if an atom of the slab has left its place, or if the adatom lies over 2 Å below where it would touch the slab from above (by covalent radii).", "energies_eV": {"barrier for hopping, in the easiest direction": {"r²SCAN+rVV10": 0.482, "PBEsol": 0.505, "RPBE": 0.466}, "adsorption energy": {"r²SCAN+rVV10": -5.156, "PBEsol": -6.195, "RPBE": -4.968}}, "agreement_between_methods": ["The barrier for hopping spans 0.039 eV among these 3 methods, or 8% of their mean size.", "The adsorption energy spans 1.227 eV among these 3 methods, or 23% of their mean size.", "They agree on the sign of each energy that more than one of them gives."], "rates_per_second": {"about": "At 25, 100, 250 and 400 °C, for crossing one copy of that saddle from the site that its barrier counts from, by transition-state theory with no tunnelling or recrossing. Every method takes r²SCAN+rVV10's prefactors, which treat the adatom alone, on a held slab, as a quantum harmonic oscillator. The prefactors haven't been checked against measurements, and an error of 0.1 eV in a barrier changes a rate 49-fold at 25 °C and 5.6-fold at 400 °C.", "hopping, in the easiest direction": {"prefactor": "3.0e12, 3.0e12, 3.0e12, 3.0e12 (from vibrations of 3.5, 3.5 and 8.1 THz at the site, and 4.1 and 7.8 THz across the saddle)", "r²SCAN+rVV10": "2.2e4, 9.3e5, 6.8e7, 7.4e8", "PBEsol": "8.8e3, 4.5e5, 4.1e7, 5.0e8", "RPBE": "4.0e4, 1.5e6, 9.7e7, 9.7e8", "fastest_over_slowest": "4.6, 3.4, 2.4, 2"}}, "routes_in_r²SCAN+rVV10": {"barrier for hopping, in the easiest direction": "Routes of this height span the whole plane. On the corrected potential one of them has 2 moves, of 1.6 and 1.6 Å, and advances by (-1.4, -2.3) Å."}, "sites_and_saddles_in_r²SCAN+rVV10": {"lowest site": {"place": "an hcp hollow (above an atom of the second layer)", "nearest_neighbours_A": "3 Re at 2.43", "height_over_the_clean_slab's_outermost_atom_A": 1.87, "most_displaced_atom_of_the_slab": "Re, by 0.08 Å", "adatom's_Bader_charge_e": 0.31, "adatom's_Hirshfeld_moment_muB": 0.0, "change_in_the_work_function_eV": -0.86, "atoms_around_the_adatom_A": "Mo 0.00 0.00 0.00; Re -1.40 -0.81 -1.81; Re 1.40 -0.81 -1.81; Re 0.00 1.62 -1.82; Re 0.00 -3.11 -1.85; Re -2.69 1.56 -1.85; Re 2.70 1.56 -1.85; Ru 0.00 0.00 -3.95"}, "saddle of the hop": {"energy_over_the_lowest_site_eV": 0.482, "place": "0.3 Å from a bridge", "nearest_neighbours_A": "2 Re at 2.37, 1 Re at 2.64", "height_over_the_clean_slab's_outermost_atom_A": 1.88, "most_displaced_atom_of_the_slab": "Re, by 0.12 Å", "adatom's_Bader_charge_e": 0.3, "adatom's_Hirshfeld_moment_muB": 0.0, "change_in_the_work_function_eV": -0.86, "adatom's_rough_share_of_the_motion_along_the_path": 0.93, "atoms_around_the_adatom_A": "Mo 0.00 0.00 0.00; Re 1.03 1.07 -1.86; Re -0.41 -1.42 -1.86; Re -1.70 0.98 -1.76; Re 2.32 -1.34 -1.83; Re -0.38 3.34 -1.88; Re -3.08 -1.34 -1.88; Ru 0.97 -0.56 -3.96"}, "other site 1": {"energy_over_the_lowest_site_eV": 0.463, "place": "an fcc hollow (above no atom of the second layer)", "nearest_neighbours_A": "3 Re at 2.44", "height_over_the_clean_slab's_outermost_atom_A": 1.89, "most_displaced_atom_of_the_slab": "Re, by 0.07 Å", "adatom's_Bader_charge_e": 0.31, "adatom's_Hirshfeld_moment_muB": 0.0, "change_in_the_work_function_eV": -0.86, "atoms_around_the_adatom_A": "Mo 0.00 0.00 0.00; Re 1.39 0.80 -1.84; Re -0.01 -1.61 -1.84; Re -1.40 0.80 -1.83; Re 2.69 -1.56 -1.88; Re -0.01 3.12 -1.88; Re -2.71 -1.56 -1.88"}}, "clean_surface": {"work_function_eV": {"r²SCAN+rVV10": 5.5, "PBEsol": 5.44, "RPBE": 5.15}, "top_layer's_d_band_centre_from_the_Fermi_level_eV": {"r²SCAN+rVV10": {"Re": -0.79}}}, "free_atom": {"moment_muB": {"r²SCAN+rVV10": 6.0, "PBEsol": 6.0, "RPBE": 6.0}}, "run_times": ["r²SCAN+rVV10 relaxation of a bulk metal in the DFT code (2 atoms): 12 s on 8 vCPUs (AMD EPYC).", "r²SCAN+rVV10 relaxation of a clean slab (64 atoms): 336 s on 16 vCPUs (AMD EPYC).", "search for sites and paths on the learned potential PET-MAD-S v1.6.0 (65 atoms): 245 s on 8 vCPUs (AMD EPYC).", "r²SCAN+rVV10 single points that steer the search in the DFT code, 2 runs (65 atoms): 210 to 228 s each on 16 vCPUs (AMD EPYC).", "search for sites and paths on the learned potential PET-OMat-S v1.0.0, corrected to the DFT points so far, 3 runs (65 atoms): 70 to 98 s each on 8 vCPUs (AMD EPYC, Intel Xeon).", "r²SCAN+rVV10 points that settle a minimum, and its search for lower states, in the DFT code, 2 runs (65 atoms): 880 to 966 s each on 16 vCPUs (Intel Xeon).", "r²SCAN+rVV10 points that settle a saddle, and its search for lower states, in the DFT code (65 atoms): 1,043 s on 16 vCPUs (Intel Xeon).", "r²SCAN+rVV10 single point of a clean slab, with the search for lower states, in the DFT code (64 atoms): 319 s on 16 vCPUs (AMD EPYC).", "r²SCAN+rVV10 states of a free atom in the DFT code (1 atoms): 25 s on 8 vCPUs (AMD EPYC).", "r²SCAN+rVV10 single points for the adatom's vibrations in the DFT code, 2 runs (65 atoms): 169 to 362 s each on 16 vCPUs (AMD EPYC, AMD EPYC 9755).", "PBEsol relaxation of a bulk metal in the DFT code (2 atoms): 8 s on 8 vCPUs (AMD EPYC).", "PBEsol relaxation of a clean slab, 2 runs (64 atoms): 15 to 173 s each on 16 vCPUs (AMD EPYC).", "PBEsol single point of a clean slab, with the search for lower states, in the DFT code (64 atoms): 188 s on 16 vCPUs (AMD EPYC).", "PBEsol states of a free atom in the DFT code (1 atoms): 10 s on 8 vCPUs (AMD EPYC).", "PBEsol points that settle a minimum, and its search for lower states, in the DFT code (65 atoms): 711 s on 16 vCPUs (Intel Xeon).", "PBEsol points that settle a saddle, and its search for lower states, in the DFT code (65 atoms): 468 s on 16 vCPUs (Intel Xeon 6975P-C).", "RPBE relaxation of a bulk metal in the DFT code (2 atoms): 8 s on 8 vCPUs (AMD EPYC).", "RPBE relaxation of a clean slab, 2 runs (64 atoms): 19 to 204 s each on 16 vCPUs (AMD EPYC).", "RPBE single point of a clean slab, with the search for lower states, in the DFT code (64 atoms): 184 s on 16 vCPUs (AMD EPYC).", "RPBE states of a free atom in the DFT code (1 atoms): 9 s on 8 vCPUs (AMD EPYC).", "RPBE points that settle a minimum, and its search for lower states, in the DFT code (65 atoms): 213 s on 16 vCPUs (AMD EPYC).", "RPBE points that settle a saddle, and its search for lower states, in the DFT code (65 atoms): 836 s on 16 vCPUs (Intel Xeon)."]}